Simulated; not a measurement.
{"formula": "Ir2S3", "space_group": "Pbcn", "property": "self-trapping of a carrier as a small polaron", "of": {"carrier": "electron"}, "method": {"name": "r²SCAN supercell at one k-point, searched from several distortions in PBEsol, with the carrier's self-interaction avoided by taking its energy from an orbital of the distorted, neutral cell and its forces from a run with a twentieth of it", "program": "VASP 6.6.1, with our DFT code for the permittivities", "known_error": "In 34 cases in oxides and halides, of which only three were free holes, it agreed with measurement on whether a carrier traps itself."}, "notes": ["A starting distortion around a single atom was calculated for Ir, and for no other element.", "The values leave out spin–orbit coupling."], "caution": "Some of these results are doubtful; see the notes after them.", "structure": {"cell": {"a": 8.502, "b": 6.027, "c": 6.167}, "sites": [["Ir", "8d", 0.1078, 0.2493, 0.0297], ["S", "4c", 0, 0.5452, 0.25], ["S", "8d", 0.1502, 0.1093, 0.391]], "relaxed_in": "r²SCAN", "starting_structure": "a calculated one from the Materials Project"}, "values": {"trapping_energy_eV": 0.0}, "ground_state": {"method": "r²SCAN", "program": "our DFT code", "energy_above_hull_meV_per_atom": 0, "magnetic_order": "none"}, "notes_on_the_results": {"notes": ["The supercell has 80 atoms, and its images lie 12.1 Å apart. In that cell, at one mean-value k-point, away from Γ, VASP relaxed two starting distortions with PBEsol, in which none bound the electron, and then the likeliest of them with r²SCAN. In r²SCAN, at that k-point, the undistorted cell's lowest empty orbital is 74% on Ir and 26% on S, counting only what lies within spheres about the atoms, which would miss much of it if it is s-like.", "No self-trapped electron was found. From the likeliest starting structure it spread too far to count as localised in both functionals, even when the forces that it exerts on the atoms were artificially increased. So the trapping energy is given as 0. A large polaron, wider than the cell, isn't ruled out.", "Another form of this crystal is 1 meV per atom lower, so this one may be unstable to a distortion that this supercell can't hold.", "The remaining notes are on the crystal's structure and ground state.", "At its size, the gap in r²SCAN is typically 20 to 40% too narrow, by our tests, and can be under half the real one."]}, "run_times": {"this_property": ["Our DFT code, r²SCAN single point (20 atoms, 36 k-points): 16 s on 4 vCPUs (AMD EPYC).", "Our DFT code, r²SCAN DFPT Γ-point phonons, permittivity and Born charges with their ground state (20 atoms, 72 k-points, further k-points of its own for the field's response): 2.4 min on 16 vCPUs (AMD EPYC)."]}}